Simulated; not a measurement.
{"formula": "Mg2SeS", "space_group": "R-3m", "property": "refractive index and optical absorption", "method": {"name": "r²SCAN by independent particles, moved to HSE06's gap, without excitons, local fields, phonons or spin–orbit coupling", "program": "dft", "known_error": "In our tests on 54 crystals with direct gaps over 1.2 eV, it missed the refractive index measured below the gap by 3% on average, while Abbe numbers were about a quarter too high, and absorption near the edge was often only half the measured."}, "notes": ["The onsets share the error of HSE06's gap. In our tests on 150 semiconductors to which it gave 1 to 4 eV, HSE06 missed the measured gap by 0.3 eV on average, and was up to about 1 eV too narrow in ionic ones.", "Coordinates of k are in the reciprocal axes of the conventional cell.", "The remaining notes are on the crystal's structure and ground state.", "The gap in r²SCAN is typically 20 to 30% too narrow, by our tests."], "caution": "Some of these results are doubtful; see the notes after them.", "values": {"refractive_index_at_long_wavelengths": 2.32, "electronic_permittivity": 5.39, "refractive_index_at_589_nm": 2.41, "birefringence_at_long_wavelengths": 0.002, "birefringence_at_589_nm": 0.003, "abbe_number": 21, "onset_of_direct_absorption_at_1_per_μm_eV": 3.92, "onset_above_band_gap_eV": 1.03, "onset_of_direct_absorption_at_10_per_μm_eV": 5.04, "direct_absorption_at_589_nm_per_μm": 0, "efficiency_of_an_ideal_solar_cell_0.5_μm_thick_by_direct_absorption_percent": 0.1}, "structure": {"cell": {"a": 3.775, "c": 18.5}, "sites": [["Mg", "6c", 0, 0, 0.2468], ["Se", "3a", 0, 0, 0], ["S", "3b", 0, 0, 0.5]], "relaxed_in": "r²SCAN", "starting_structure": "a calculated one from the Alexandria database"}, "ground_state": {"method": "r²SCAN", "program": "dft", "energy_above_hull_meV_per_atom": 19, "magnetic_order": "none"}, "notes_on_the_results": {"notes": ["Every transition is moved up by 0.28 eV, which makes the least direct gap 3.71 eV, as in HSE06. The band gap in HSE06 is 2.89 eV, and without phonons nothing is absorbed between the two.", "The transition across r²SCAN's least direct gap, at the zone-boundary point k = (0, 0.5, 1), is weak: its Kane energy 2|p|²/m is 0.32 eV, as a mean over polarisations (0.48 across c and 0.00 along c). The first transition at that point whose mean Kane energy is 1 eV or more lies 1.29 eV higher.", "Some polarisation reaches 1 per μm at 3.88 eV, and at 4.22 eV all of them do, a spread of 0.33 eV. By axis, it is first reached at 3.88 eV across c and 4.22 eV along c.", "Up to 11 eV, the mean ε₂, smoothed, has peaks of 16 at 6.6 eV and 10 at 8.0 eV.", "Sunlight (AM1.5G) offers 2.5 mA/cm² above the band gap of 2.89 eV, of which a film 500 nm thick on a mirror, with no reflection at its front, absorbs 0.1. With only the radiative loss of a perfect absorber with that gap, a film's efficiency would be 0.1%. That counts only direct absorption. With so indirect a gap a real film also absorbs with a phonon's help, as silicon does, and could be far more efficient.", "Spin–orbit coupling, which is left out, narrows the least direct gap by 0.11 eV, and may move the onsets by as much."]}, "run_times": {"this_property": ["HSE06 single point (4 atoms, 108 k-points): 6 s on 16 vCPUs (AMD EPYC).", "r²SCAN single point with independent-particle optics, 2 runs (4 atoms, 256 k-points): 3 s (1 k-point for the optics, 8 empty bands) and 18 s (16 empty bands) on 4 vCPUs (AMD EPYC).", "Together these used 3.0 vCPU-minutes."]}}